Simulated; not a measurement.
{"formula": "La5NiGa2", "space_group": "Pbam", "property": "surface energy and work function", "of": {"face": "(1 1 0)", "terminations": ["Ga, with half a plane of La at 0.54 Å and Ga at 1.09 Å beneath it as cut", "half a plane of La, with La at 1.07 Å beneath it as cut"]}, "method": {"name": "r²SCAN on a slab", "program": "dft"}, "notes": ["The cut isn't flat, but goes round some atoms.", "The cut breaks 17.1 La–La (3.61 to 3.87 Å), 15.7 La–Ga (3.20 to 3.53 Å) and 2.8 La–Ni (3.93 Å) bonds per nm², for the two new faces together.", "The slab's two sides differ, so its energy and stress are their means, and any pair of numbers is in the order of the terminations.", "The slab is bare and stoichiometric. A learned potential (PET-OMat) chose its cut and starting positions, from which r²SCAN relaxed it, with its middle held."], "caution": "Some of these results are doubtful; see the notes after them.", "values": {"mean_surface_energy_J_per_m2": null, "work_function_eV": null}, "structure": {"cell": {"a": 7.858, "b": 12.279, "c": 4.815}, "sites": [["La", "2a", 0, 0, 0], ["La", "4g", 0.1366, 0.2979, 0], ["La", "4h", 0.1809, 0.5801, 0.5], ["Ni", "2c", 0, 0.5, 0], ["Ga", "4h", 0.0814, 0.8366, 0.5]], "relaxed_in": "r²SCAN", "starting_structure": "a calculated one from the Alexandria database", "slab": {"atoms": 32, "thickness_A": 13.2, "surface_cell": {"a": 4.81, "b": 14.58, "gamma": 90.0}}}, "ground_state": {"method": "r²SCAN", "program": "dft", "energy_above_hull_meV_per_atom": 25, "magnetic_order": "none"}, "notes_on_the_results": {"notes": ["More than 3.5 Å below the face, neighbouring atoms move 1.1 Å against each other as the slab relaxes, so it may no longer be a piece of this crystal. So its figures are unreliable, and none is given as a value."], "on_the_method": {"known_error": "None applies, since it gives no value."}}, "run_times": {"this_property": ["The learned potential PET-OMat, first guess at the structure, which DFT may not use (16 atoms): 13 s on 4 vCPUs (AMD EPYC).", "The learned potential PET-OMat, screening and relaxations of candidate slabs, 4 runs (at most 112 atoms): from 68 s (1 face) to 8.7 min (14 faces) on 16 vCPUs (AMD EPYC), summing to 14 min.", "r²SCAN relaxation in a fixed cell, 6 runs (cell with vacuum): from 84 s (32 atoms, 24 k-points, 10 steps) to 13 min (64 atoms, 12 k-points, 14 steps) on 16 vCPUs, summing to 28 min.", "r²SCAN single point, 11 runs: from 37 s (32 atoms, 252 k-points) to 4.8 min (64 atoms, 24 k-points, cell with vacuum) on 16 vCPUs, summing to 24 min.", "Together these used 18 vCPU-hours.", "These runs were for 6 cuts of its faces together."]}}